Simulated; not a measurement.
{"material": "amorphous SiO₂/largely crystalline HfO₂ with an oxide layer of 75% Ti and 25% Ta", "family": "dipole layers between amorphous silica and largely crystalline hafnia", "design": {"dopant": "Ti", "codopant": "Ta", "share": 25}, "added_cations_1e14_per_cm2": {"Ta": 1.81, "Ti": 5.44}, "method": "Learned potentials made this structure. NEP89 quenched the two films, and PET-MAD relaxed them, and then, with every mass set to 25 u, melted the middle of the stack at 5000 K, held it at 3200 K for 4.5 ps, cooled it to 1400 K in 9 ps and then to 100 K, and relaxed it. r²SCAN at 500 eV (PAW, Γ point, dipole correction) then relaxed it for up to 12 steps, towards 0.12 eV/Å. Atoms tagged 0 stayed where the potentials put them, and those tagged 2 moved as one body. The undoped stacks' and crystalline oxides' values were calculated beforehand in the DFT code, with the same PAW files. A threshold shift is the vacuum step of a blank, which is the same stack with a layer of HfO₂, less this stack's.", "check_against_measurements": "This method missed its check: for six elements, differences between mean shifts were 0.32 V off, where 0.25 was allowed and predicting no change gives 0.44. That supports a large change's direction, and not its size. The other quantities are unchecked. Measured with Ti alone, in other stacks: about +0.25 V for 1 nm of its oxide (Maeng et al., Applied Physics Letters 96, 082905, 2010).", "limits": "There is no silicon channel, gate metal or fixed charge, and the layer was put at the interface by hand. The potentials have no explicit long-range electrostatics. PET-MAD's energies favour large dipoles more than r²SCAN's do, so it probably exaggerates differences between layers. The slab's free faces can set its gap. The melt's height is fixed by an assumed volume for each oxide, which the added thickness mostly repeats.", "note": "This is one small glass. Its step scatters from glass to glass by 0.6 to 1.2 V, depending on the layer, so only the mean of many is a prediction. A state's shares are as the DFT code divides it among the atoms, and another division would give other shares.", "zero_of_the_shifts": "The blank only adds HfO₂ to HfO₂, which should shift nothing, yet its vacuum step lies 0.26 ± 0.05 V from that of the stack with no layer, for an unknown cause. So the zero of these shifts is unsure by about that much, and those from the blank were mostly more negative than the measured ones.", "threshold_shift_of_all_cells_V": {"mean": -0.002, "standard_error": 0.066, "cells": 128, "mean_from_the_stack_with_no_layer": 0.263}, "r2SCAN": {"vacuum_step_hafnia_less_silica_eV": -1.4, "slab_gap_eV": 3.359, "highest_filled_state_shares": {"O": 0.95, "Si": 0.02, "Hf": 0.02, "Ti": 0.01, "Ta": 0.0}, "lowest_empty_state_shares": {"O": 0.2, "Si": 0.01, "Hf": 0.02, "Ti": 0.76, "Ta": 0.01}, "threshold_shift_V": 0.946, "largest_force_left_eV_per_angstrom": 0.08, "dopants": {"Ta": {"effective_coordination_number": 4.92, "oxygen_bond_angstrom": 1.956, "share_of_its_oxygens_on_Si": 0.27, "share_of_its_oxygens_on_Hf": 0.64}, "Ti": {"effective_coordination_number": 4.51, "oxygen_bond_angstrom": 1.862, "share_of_its_oxygens_on_Si": 0.26, "share_of_its_oxygens_on_Hf": 0.57}}, "Si_O_Si_bridges": 44, "oxygens_on_one_Si": 9, "O_O_bonds": 0}, "structure_from_the_learned_potentials": {"cell_angstrom": [10.5, 10.5, 30.0], "elements": "O O Si Si Si O O O Si O O Si O O Si O Si O Si Si O O O O O Si O Si O O O O Si O Si Si O O Si O O O O Si O O O O O O Si O O Si O O O O O O Si O Si O Si Si O O O Si Si O O O O O O O Hf O O Hf O Hf O Hf Hf O Hf O Hf Hf O O Hf O O O Hf O O O O O O Hf O O Hf O O Hf O O Hf O Hf O Hf O Hf Hf Hf O Hf O Hf O O O Hf O O O O O O O O O Hf O O Hf O O O Ti O O O O O Ti O O O Ti Ti O Ti Ta O O O Ta Ti O O", "tags": "1110001110011001101110100001111000000010001001111010111100111110101110002211112111212211122112112221222112211121111121111221221112121211221111121111111111111111111111111", "positions_angstrom": [[6.43, 8.896, 10.668], [10.277, 1.196, 9.807], [1.214, 6.797, 11.4], [5.177, 0.056, 7.22], [10.236, 8.836, 7.606], [8.065, 0.122, 8.919], [3.946, 8.839, 16.816], [1.63, 10.331, 10.825], [6.27, 2.382, 11.409], [1.141, 4.42, 8.0], [4.697, 5.555, 6.04], [8.068, 4.358, 12.586], [3.378, 4.033, 12.116], [2.021, 5.082, 5.635], [1.091, 3.98, 6.433], [2.42, 7.83, 11.154], [7.526, 8.957, 11.854], [6.965, 6.523, 7.183], [9.334, 10.374, 9.901], [4.836, 4.399, 9.818], [1.156, 5.975, 9.999], [5.476, 10.496, 8.783], [8.243, 6.832, 9.582], [4.266, 1.364, 6.821], [8.49, 2.088, 7.19], [3.159, 6.142, 6.165], [2.283, 10.496, 5.85], [5.484, 10.147, 10.35], [8.93, 5.134, 11.469], [1.922, 2.448, 10.598], [5.326, 5.179, 11.191], [9.384, 10.019, 6.81], [2.674, 8.983, 6.363], [4.204, 9.258, 6.941], [2.622, 1.268, 6.833], [8.585, 3.684, 6.847], [8.774, 4.814, 8.027], [2.877, 6.382, 7.753], [1.411, 1.117, 9.862], [6.706, 0.15, 6.614], [2.934, 7.616, 5.482], [1.292, 8.655, 7.195], [1.335, 8.881, 15.914], [8.154, 0.487, 7.341], [1.854, 2.555, 6.255], [8.764, 9.913, 11.341], [3.282, 4.605, 9.509], [2.344, 1.702, 17.17], [5.453, 2.899, 10.119], [9.471, 7.399, 7.413], [2.337, 2.81, 12.128], [7.084, 4.106, 6.256], [7.881, 7.403, 12.067], [4.294, 5.943, 15.429], [6.177, 0.795, 11.314], [3.482, 5.22, 16.69], [10.009, 3.853, 6.0], [5.543, 4.683, 8.403], [1.316, 3.608, 15.79], [10.25, 7.475, 11.331], [8.877, 6.688, 11.05], [4.337, 5.024, 14.106], [2.649, 9.367, 11.627], [2.164, 1.002, 8.393], [4.895, 4.508, 12.671], [2.068, 5.464, 8.816], [7.749, 2.94, 11.814], [4.081, 9.836, 11.043], [3.128, 1.483, 12.698], [8.352, 6.4, 8.046], [6.032, 5.204, 6.93], [10.206, 9.215, 9.187], [9.356, 3.372, 22.874], [1.85, 10.233, 22.255], [7.601, 8.987, 20.984], [2.014, 7.31, 18.457], [3.976, 10.455, 14.917], [2.894, 8.15, 20.76], [3.293, 8.633, 22.704], [0.053, 8.761, 20.251], [7.131, 1.001, 17.005], [8.73, 8.482, 19.345], [9.935, 8.716, 24.518], [5.914, 3.77, 21.654], [1.881, 1.638, 24.18], [3.062, 1.596, 22.517], [0.448, 2.539, 17.37], [5.006, 5.786, 21.707], [0.554, 4.757, 14.158], [4.11, 3.415, 22.67], [8.667, 1.454, 22.669], [0.66, 0.209, 20.465], [9.465, 8.763, 17.386], [6.791, 4.789, 23.414], [5.908, 10.399, 21.551], [2.07, 1.879, 20.65], [9.747, 7.066, 22.633], [7.193, 7.78, 24.445], [5.918, 6.653, 23.493], [2.356, 10.325, 19.27], [9.861, 10.208, 22.379], [1.486, 3.588, 22.38], [1.962, 8.684, 24.334], [6.856, 1.981, 21.838], [4.273, 3.221, 17.829], [0.607, 6.959, 24.094], [1.704, 6.848, 22.395], [6.224, 0.916, 14.633], [5.954, 7.291, 20.512], [2.43, 5.254, 20.506], [1.873, 5.064, 24.403], [3.598, 8.833, 18.78], [7.598, 4.53, 20.747], [1.081, 3.172, 13.057], [3.526, 1.635, 19.051], [6.615, 8.8, 16.181], [8.7, 5.276, 22.635], [10.066, 6.676, 18.834], [5.4, 10.317, 16.4], [7.071, 9.33, 13.348], [1.158, 6.987, 20.334], [3.004, 5.209, 22.694], [0.493, 3.421, 24.074], [4.679, 0.342, 18.173], [8.363, 8.576, 23.04], [9.877, 1.456, 24.362], [0.522, 7.456, 17.007], [10.159, 5.232, 20.885], [4.089, 2.616, 15.063], [7.36, 10.37, 23.038], [0.726, 3.526, 20.44], [9.897, 5.247, 24.415], [8.226, 5.128, 17.149], [5.377, 8.424, 22.256], [7.396, 6.835, 22.053], [4.579, 6.555, 19.042], [3.923, 6.8, 23.755], [4.288, 0.057, 22.942], [0.036, 0.797, 18.405], [5.297, 9.086, 19.87], [8.697, 5.173, 19.126], [10.028, 1.833, 20.993], [4.558, 1.272, 20.785], [0.669, 10.306, 23.968], [8.174, 10.309, 18.88], [5.442, 2.866, 12.752], [7.463, 6.89, 19.222], [4.511, 1.4, 13.862], [8.756, 10.277, 15.363], [0.422, 6.051, 15.723], [1.263, 5.979, 12.784], [6.715, 4.983, 13.266], [9.438, 1.928, 16.305], [7.843, 8.766, 14.908], [9.039, 4.412, 13.946], [3.51, 7.217, 14.886], [1.928, 3.712, 18.693], [2.865, 8.901, 15.006], [9.034, 0.156, 17.344], [8.357, 6.972, 14.948], [7.681, 1.706, 15.469], [7.516, 5.311, 15.436], [2.458, 9.282, 13.227], [5.851, 6.051, 15.895], [4.715, 3.902, 20.008], [3.657, 4.9, 18.858], [3.076, 3.211, 16.364], [9.888, 3.554, 18.808], [7.13, 3.408, 15.416]]}, "structure_after_r2SCAN": {"cell_angstrom": [10.5, 10.5, 30.0], "elements": "O O Si Si Si O O O Si O O Si O O Si O Si O Si Si O O O O O Si O Si O O O O Si O Si Si O O Si O O O O Si O O O O O O Si O O Si O O O O O O Si O Si O Si Si O O O Si Si O O O O O O O Hf O O Hf O Hf O Hf Hf O Hf O Hf Hf O O Hf O O O Hf O O O O O O Hf O O Hf O O Hf O O Hf O Hf O Hf O Hf Hf Hf O Hf O Hf O O O Hf O O O O O O O O O Hf O O Hf O O O Ti O O O O O Ti O O O Ti Ti O Ti Ta O O O Ta Ti O O", "tags": "1110001110011001101110100001111000000010001001111010111100111110101110002211112111212211122112112221222112211121111121111221221112121211221111121111111111111111111111111", "positions_angstrom": [[6.411, 8.949, 10.693], [10.26, 1.23, 9.757], [1.228, 6.89, 11.379], [5.177, 0.056, 7.22], [10.236, 8.836, 7.606], [8.065, 0.122, 8.919], [3.89, 9.043, 16.811], [1.615, 10.424, 10.82], [6.248, 2.456, 11.432], [1.141, 4.42, 8.0], [4.697, 5.555, 6.04], [8.023, 4.47, 12.594], [3.334, 4.147, 12.084], [2.021, 5.082, 5.635], [1.091, 3.98, 6.433], [2.419, 7.943, 11.156], [7.524, 9.029, 11.858], [6.965, 6.523, 7.183], [9.344, 10.393, 9.886], [4.82, 4.434, 9.804], [1.2, 6.027, 10.006], [5.476, 10.496, 8.783], [8.217, 6.855, 9.576], [4.266, 1.364, 6.821], [8.49, 2.088, 7.19], [3.159, 6.142, 6.165], [2.283, 10.496, 5.85], [5.488, 10.214, 10.361], [8.919, 5.205, 11.478], [1.851, 2.543, 10.572], [5.296, 5.266, 11.146], [9.384, 10.019, 6.81], [2.674, 8.983, 6.363], [4.204, 9.258, 6.941], [2.622, 1.268, 6.833], [8.585, 3.684, 6.847], [8.774, 4.814, 8.027], [2.877, 6.382, 7.753], [1.391, 1.189, 9.84], [6.706, 0.15, 6.614], [2.934, 7.616, 5.482], [1.292, 8.655, 7.195], [1.268, 9.072, 15.892], [8.154, 0.487, 7.341], [1.854, 2.555, 6.255], [8.774, 9.962, 11.338], [3.268, 4.586, 9.484], [2.287, 1.945, 17.167], [5.427, 2.944, 10.14], [9.471, 7.399, 7.413], [2.268, 2.948, 12.092], [7.084, 4.106, 6.256], [7.899, 7.481, 12.076], [4.254, 6.137, 15.357], [6.211, 0.87, 11.298], [3.41, 5.445, 16.617], [10.009, 3.853, 6.0], [5.543, 4.683, 8.403], [1.234, 3.801, 15.761], [10.25, 7.529, 11.288], [8.868, 6.755, 11.037], [4.278, 5.237, 14.025], [2.642, 9.48, 11.619], [2.164, 1.002, 8.393], [4.855, 4.63, 12.633], [2.068, 5.464, 8.816], [7.713, 3.028, 11.866], [4.085, 9.958, 11.078], [3.052, 1.623, 12.68], [8.352, 6.4, 8.046], [6.032, 5.204, 6.93], [10.206, 9.215, 9.187], [9.295, 3.614, 22.837], [1.789, 10.474, 22.218], [7.547, 9.236, 20.938], [1.948, 7.559, 18.424], [3.84, 10.703, 14.981], [2.842, 8.382, 20.73], [3.231, 8.875, 22.667], [-0.005, 8.994, 20.222], [7.052, 1.196, 16.97], [8.678, 8.706, 19.314], [9.873, 8.958, 24.482], [5.846, 3.999, 21.62], [1.82, 1.88, 24.143], [3.0, 1.838, 22.48], [0.376, 2.752, 17.349], [4.943, 6.022, 21.674], [0.499, 4.922, 14.132], [4.049, 3.656, 22.633], [8.606, 1.695, 22.633], [0.601, 0.447, 20.419], [9.402, 8.975, 17.349], [6.73, 5.031, 23.378], [5.854, 10.635, 21.52], [2.014, 2.143, 20.605], [9.686, 7.308, 22.596], [7.132, 8.021, 24.408], [5.857, 6.895, 23.457], [2.313, 10.577, 19.267], [9.8, 10.45, 22.342], [1.424, 3.83, 22.344], [1.9, 8.926, 24.297], [6.799, 2.221, 21.804], [4.218, 3.467, 17.785], [0.546, 7.201, 24.057], [1.643, 7.09, 22.358], [6.125, 1.061, 14.609], [5.886, 7.52, 20.468], [2.367, 5.5, 20.463], [1.812, 5.305, 24.366], [3.528, 9.078, 18.767], [7.514, 4.767, 20.705], [1.018, 3.337, 13.024], [3.499, 1.893, 19.036], [6.549, 8.99, 16.174], [8.639, 5.518, 22.598], [10.005, 6.892, 18.801], [5.328, 10.509, 16.391], [7.046, 9.436, 13.337], [1.098, 7.219, 20.301], [2.943, 5.451, 22.658], [0.431, 3.663, 24.038], [4.615, 0.587, 18.147], [8.302, 8.818, 23.003], [9.815, 1.698, 24.325], [0.453, 7.649, 16.974], [10.084, 5.466, 20.861], [4.007, 2.856, 15.008], [7.299, 10.611, 23.001], [0.663, 3.767, 20.403], [9.836, 5.489, 24.378], [8.152, 5.306, 17.134], [5.316, 8.666, 22.22], [7.331, 7.087, 22.016], [4.523, 6.768, 19.012], [3.861, 7.041, 23.718], [4.227, 0.299, 22.905], [-0.011, 1.014, 18.383], [5.239, 9.319, 19.831], [8.625, 5.391, 19.094], [9.978, 2.073, 20.962], [4.507, 1.518, 20.77], [0.607, 10.548, 23.931], [8.125, 10.54, 18.852], [5.391, 2.981, 12.743], [7.412, 7.122, 19.197], [4.404, 1.573, 13.865], [8.674, 10.493, 15.342], [0.393, 6.249, 15.684], [1.274, 6.122, 12.791], [6.661, 5.112, 13.229], [9.365, 2.129, 16.292], [7.796, 8.933, 14.925], [8.979, 4.58, 13.965], [3.538, 7.457, 14.839], [1.854, 3.979, 18.64], [2.802, 9.103, 14.998], [8.973, 0.368, 17.31], [8.316, 7.144, 14.967], [7.608, 1.858, 15.422], [7.472, 5.468, 15.409], [2.428, 9.448, 13.215], [5.803, 6.21, 15.843], [4.607, 4.108, 19.981], [3.583, 5.127, 18.806], [3.004, 3.435, 16.325], [9.83, 3.78, 18.778], [7.065, 3.567, 15.392]]}, "run_times": ["melt and quench of 2 cells with the learned potential PET-MAD, 64 runs (169 atoms): 2,321 to 8,262 s each on 4 vCPUs (AMD EPYC, Intel Xeon).", "r²SCAN relaxation, 128 runs (169 atoms): 108 to 1,834 s each on 16 vCPUs (AMD EPYC, Intel Xeon).", "HSE06 single point, 4 runs (169 atoms): 456 to 996 s each on 16 vCPUs (AMD EPYC, Intel Xeon)."]}